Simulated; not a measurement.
{"formula": "SnSi2O6", "space_group": "C2/c", "property": "refractive index and optical absorption", "method": {"name": "r²SCAN by independent particles, moved to HSE06's gap, without excitons, local fields, phonons or spin–orbit coupling", "program": "dft", "known_error": "In our tests on 54 crystals with direct gaps over 1.2 eV, it missed the refractive index measured below the gap by 3% on average, while Abbe numbers were about a quarter too high, and absorption near the edge was often only half the measured."}, "notes": ["The remaining notes are on the crystal's structure and ground state.", "The gap in r²SCAN is typically 20 to 30% too narrow, by our tests."], "structure": {"cell": {"a": 9.703, "b": 8.918, "c": 5.355, "beta": 109.59}, "sites": [["Sn", "4e", 0, 0.1085, 0.25], ["Si", "8f", 0.1982, 0.4163, 0.2387], ["O", "8f", 0.1195, 0.0689, 0.6461], ["O", "8f", 0.143, 0.4935, 0.4618], ["O", "8f", 0.1474, 0.2452, 0.1975]], "relaxed_in": "r²SCAN", "starting_structure": "a calculated one from the Materials Project"}, "values": {"refractive_index_at_long_wavelengths": 1.66, "electronic_permittivity": 2.77, "refractive_index_at_589_nm": 1.68, "refractive_index_at_589_nm_by_polarisation": {"along b": 1.67, "nearly perpendicular to the ab plane": 1.68, "at 7° from a": 1.69}, "birefringence_at_long_wavelengths": 0.018, "birefringence_at_589_nm": 0.02, "abbe_number": 63, "onset_of_direct_absorption_at_1_per_μm_eV": 5.52, "onset_above_band_gap_eV": 0.27, "onset_of_direct_absorption_at_10_per_μm_eV": 6.68, "direct_absorption_at_589_nm_per_μm": 0, "efficiency_of_an_ideal_solar_cell_0.5_μm_thick_by_direct_absorption_percent": 0.0}, "ground_state": {"method": "r²SCAN", "program": "dft", "energy_above_hull_meV_per_atom": 52, "magnetic_order": "none"}, "notes_on_the_results": {"notes": ["Every transition is moved up by 1.15 eV, which makes the least direct gap 5.33 eV, as in HSE06. The band gap in HSE06 is 5.26 eV, and without phonons nothing is absorbed between the two.", "The transition across r²SCAN's least direct gap, at Γ, is forbidden or nearly so: its Kane energy 2|p|²/m is under 0.01 eV. The first transition at that point whose mean Kane energy is 1 eV or more lies 0.89 eV higher.", "Some polarisation reaches 1 per μm at 5.39 eV, and at 6.10 eV all of them do, a spread of 0.71 eV. The first polarisation lies at 3° from c and the last along b, 90° apart.", "Up to 12 eV, the mean ε₂, smoothed, has a peak of 1.1 at 8.4 eV.", "The onsets share the error of HSE06's gap. In our tests on crystals other than halides to which it gave 4 to 6 eV, HSE06 missed 14 measured band gaps by 0.4 eV on average, nearly always too narrow, and 28 edges of absorption by as much, either way."]}, "run_times": {"this_property": ["HSE06 single point with band energies (18 atoms, 30 k-points, bands at 1 k-point): 41 s on 16 vCPUs (AMD EPYC).", "r²SCAN single point with independent-particle optics, 2 runs (18 atoms, 90 k-points): 26 s (1 k-point for the optics, 30 empty bands) and 5.7 min (50 empty bands) on 4 vCPUs (Intel Xeon).", "Together these used 36 vCPU-minutes."]}}